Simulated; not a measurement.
{"material": "amorphous Ga₀.₈Ba₀.₂O₁.₄ on InAs", "family": "amorphous insulators on silicon, germanium and other cubic channels", "design": {"channel": "InAs", "host": "Ga", "guest": "Ba", "share": 0.2, "nitrogen": 0}, "what": "one periodic stack of amorphous Ga₀.₈Ba₀.₂O₁.₄ and InAs(001), with two interfaces", "formula": "Ba14Ga56In48As40O110", "method": "A stack is periodic, with two abrupt interfaces on InAs(001), and has no native oxide, interlayer, hydrogen or fixed charge. Both of the channel's faces end in In. The insulator has just enough extra anions to take the electrons of the faces' cut bonds. The insulator was melted and quenched between the faces by the learned potential PET-MAD, with every mass set to 25 u, under restraints that keep the channel whole, its back bonds free of anions, the anions apart and the film unpolarised. Then r²SCAN relaxed it for up to about eight steps at one k-point, with the channel's inner planes held, and lined up the two sides by the potentials at their atoms. The insulator's edges are medians over 6 cells of the glass alone, which PET-MAD quenched and r²SCAN relaxed. They are from PBE0 with 1/ε∞ of exact exchange, in one snapshot of PET-MAD's zero-point and 300 K vibrations. The channel's edges are HSE06's at r²SCAN's lattice, with the valence edge raised as spin–orbit coupling raises r²SCAN's. The code is our DFT code, but for the channel's lattice and spin–orbit shift and the glass's ε∞, which are VASP's.", "check_against_measurements": {"summary": "This method failed its check, against internal photoemission from one group on 12 channels and photoemission from seven groups on silicon. Between channels, a change in the insulator's conduction edge over the channel's valence edge was 0.68 eV off (root mean square), where 0.5 was allowed and predicting no change gives 0.70. A change of insulator was 0.69 eV off for electrons, against 0.64, and 0.87 for holes, against 0.92. Without silica, both were about twice as far off as predicting no change. Against internal photoemission, the conduction edges of insulators other than silica lay 0.5 eV too low on silicon, on average, and 0.5 eV too high on germanium. Barriers for holes were 0.7 eV too high on average, and Al₂O₃'s and HfO₂'s on silicon 0.9 to 2.3 eV too high. Nine of the alloy channels weren't compared, SiGe among them. The channel's gap, which the barrier for electrons subtracts, is unchecked, as are the density, the permittivity and the bonds.", "properties": {}}, "caveats": ["The potential feels no long-range field, and it sets where the ions near the interface end up, and so the interface's dipole. Melting eight pairs again in r²SCAN moved their mean barriers by up to 0.7 eV, and the standard errors leave that out.", "A stack has a gap if r²SCAN gives it over 0.3 eV at its one k-point. The others are averaged in, and the mean is unsound if they are the majority.", "By our own rule, a cell is partly crystallised if its cations' strongest Bragg peak is over half a perfect crystal's. Glassy ones have 0.15 to 0.4 of it, and some lie between.", "The hybrid's gaps of these glasses can miss those of real films by about 2 eV either way. Silica's is 9.9 eV against a measured 8.9 (Afanas'ev and Stesmans, 2000)."], "this_stack": {"electron_barrier_ev": 2.031, "hole_barrier_ev": 3.015, "r2scan_gap_at_one_k_point_ev": 1.211}, "mean_of_all_stacks": {"electron_barrier_ev": 1.84, "hole_barrier_ev": 3.207, "percent_with_a_gap": 100.0}, "partly_crystallised": false, "strongest_bragg_peak_of_the_cations": 0.119, "mean_atom_of_the_channel_faces": {"bonds_to_insulator_anions": 2.312, "bonds_to_insulator_cations": 0.312, "bonds_along_the_face": 0.0, "share_with_under_four_bonds": 0.0}, "largest_force_left_ev_angstrom": 0.118, "quench_ps": 14.1, "structure_from_learned_potential": {"lattice_angstrom": [[12.219, 0.0, 0.0], [0.0, 12.219, 0.0], [0.0, 0.0, 35.09]], "sites_fractional": [["In", 0.0148, 0.9545, 0.4515], ["In", 0.2826, 0.3142, 0.4364], ["In", 0.957, 0.5023, 0.4407], ["In", 0.289, 0.78, 0.4284], ["In", 0.507, 0.0023, 0.4392], ["In", 0.7685, 0.266, 0.4141], ["In", 0.5107, 0.5135, 0.4429], ["In", 0.7753, 0.7888, 0.4326], ["As", 0.1178, 0.3968, 0.3958], ["As", 0.38, 0.1429, 0.3985], ["As", 0.1331, 0.8862, 0.3936], ["As", 0.3913, 0.6273, 0.3912], ["As", 0.6178, 0.3933, 0.387], ["As", 0.9004, 0.1145, 0.3933], ["As", 0.6287, 0.8894, 0.391], ["As", 0.8733, 0.6381, 0.3911], ["In", 0.0072, 0.2553, 0.35], ["In", 0.2592, 0.015, 0.3498], ["In", 0.0087, 0.7561, 0.3482], ["In", 0.2517, 0.5055, 0.3494], ["In", 0.5023, 0.2527, 0.3479], ["In", 0.7622, 0.0122, 0.3482], ["In", 0.5077, 0.7566, 0.3476], ["In", 0.7534, 0.5074, 0.3463], ["As", 0.125, 0.125, 0.3047], ["As", 0.375, 0.375, 0.3047], ["As", 0.125, 0.625, 0.3047], ["As", 0.375, 0.875, 0.3047], ["As", 0.625, 0.125, 0.3047], ["As", 0.875, 0.375, 0.3047], ["As", 0.625, 0.625, 0.3047], ["As", 0.875, 0.875, 0.3047], ["In", 0.0, 0.0, 0.2612], ["In", 0.25, 0.25, 0.2612], ["In", 0.0, 0.5, 0.2612], ["In", 0.25, 0.75, 0.2612], ["In", 0.5, 0.0, 0.2612], ["In", 0.75, 0.25, 0.2612], ["In", 0.5, 0.5, 0.2612], ["In", 0.75, 0.75, 0.2612], ["As", 0.125, 0.375, 0.2176], ["As", 0.375, 0.125, 0.2176], ["As", 0.125, 0.875, 0.2176], ["As", 0.375, 0.625, 0.2176], ["As", 0.625, 0.375, 0.2176], ["As", 0.875, 0.125, 0.2176], ["As", 0.625, 0.875, 0.2176], ["As", 0.875, 0.625, 0.2176], ["In", 0.0, 0.25, 0.1741], ["In", 0.25, 0.0, 0.1741], ["In", 0.0, 0.75, 0.1741], ["In", 0.25, 0.5, 0.1741], ["In", 0.5, 0.25, 0.1741], ["In", 0.75, 0.0, 0.1741], ["In", 0.5, 0.75, 0.1741], ["In", 0.75, 0.5, 0.1741], ["As", 0.125, 0.125, 0.1306], ["As", 0.375, 0.375, 0.1306], ["As", 0.125, 0.625, 0.1306], ["As", 0.375, 0.875, 0.1306], ["As", 0.625, 0.125, 0.1306], ["As", 0.875, 0.375, 0.1306], ["As", 0.625, 0.625, 0.1306], ["As", 0.875, 0.875, 0.1306], ["In", 0.0057, 0.9926, 0.0861], ["In", 0.2593, 0.2368, 0.0884], ["In", 0.9957, 0.5018, 0.0898], ["In", 0.2543, 0.7484, 0.0864], ["In", 0.509, 0.9979, 0.0833], ["In", 0.7535, 0.2442, 0.0859], ["In", 0.4944, 0.5078, 0.0882], ["In", 0.7496, 0.7515, 0.0846], ["As", 0.1292, 0.3732, 0.0532], ["As", 0.3696, 0.1084, 0.0389], ["As", 0.1289, 0.8608, 0.0395], ["As", 0.386, 0.6358, 0.0398], ["As", 0.6102, 0.3722, 0.0471], ["As", 0.8713, 0.1056, 0.0417], ["As", 0.6398, 0.8786, 0.0348], ["As", 0.8617, 0.6049, 0.0448], ["In", 0.0205, 0.2316, 0.0144], ["In", 0.2823, 0.9518, 0.9914], ["In", 0.0057, 0.7078, 0.0039], ["In", 0.2442, 0.4996, 0.0092], ["In", 0.4517, 0.2853, 0.0058], ["In", 0.7913, 0.9609, 0.9828], ["In", 0.5174, 0.7501, 0.989], ["In", 0.7019, 0.5075, 0.9997], ["O", 0.4614, 0.8836, 0.7991], ["Ga", 0.9966, 0.6617, 0.8101], ["Ga", 0.8616, 0.1249, 0.911], ["O", 0.5392, 0.6641, 0.4815], ["Ga", 0.5121, 0.8152, 0.5914], ["O", 0.5245, 0.3925, 0.7297], ["O", 0.9209, 0.8653, 0.8792], ["O", 0.4057, 0.5276, 0.648], ["O", 0.7885, 0.714, 0.488], ["Ga", 0.2781, 0.7116, 0.5973], ["Ga", 0.5675, 0.5833, 0.909], ["O", 0.3312, 0.3812, 0.981], ["Ga", 0.172, 0.2624, 0.5966], ["Ba", 0.3262, 0.7189, 0.7762], ["Ga", 0.7719, 0.3085, 0.8592], ["Ga", 0.9424, 0.7172, 0.504], ["Ga", 0.2275, 0.9801, 0.7199], ["O", 0.9559, 0.0893, 0.5598], ["Ga", 0.0857, 0.5697, 0.9292], ["O", 0.2908, 0.5237, 0.7196], ["Ba", 0.2158, 0.5244, 0.5132], ["O", 0.5009, 0.5126, 0.8701], ["Ga", 0.0388, 0.8186, 0.5865], ["Ga", 0.3741, 0.8657, 0.6689], ["O", 0.1706, 0.2656, 0.8924], ["Ga", 0.195, 0.0257, 0.6282], ["Ga", 0.6016, 0.8419, 0.6979], ["Ga", 0.7715, 0.5715, 0.8503], ["O", 0.5745, 0.0516, 0.4916], ["Ga", 0.6736, 0.62, 0.5029], ["Ga", 0.7077, 0.0539, 0.7402], ["Ga", 0.9747, 0.8007, 0.9202], ["O", 0.5943, 0.0799, 0.8262], ["O", 0.7761, 0.394, 0.9601], ["O", 0.9899, 0.5288, 0.7792], ["Ga", 0.1836, 0.8132, 0.5144], ["Ga", 0.7282, 0.3672, 0.4901], ["O", 0.6286, 0.1833, 0.7496], ["Ga", 0.7592, 0.7062, 0.9399], ["Ga", 0.9788, 0.4344, 0.6212], ["Ga", 0.3443, 0.4484, 0.6018], ["O", 0.8804, 0.5302, 0.6003], ["Ba", 0.7303, 0.7673, 0.7832], ["O", 0.61, 0.306, 0.5278], ["O", 0.8584, 0.3662, 0.4535], ["Ga", 0.9031, 0.3808, 0.9333], ["Ga", 0.4352, 0.763, 0.4965], ["Ga", 0.5655, 0.2679, 0.7068], ["Ga", 0.858, 0.2348, 0.6797], ["O", 0.2275, 0.9355, 0.6689], ["O", 0.9593, 0.9029, 0.9638], ["O", 0.2797, 0.3604, 0.5623], ["O", 0.783, 0.0485, 0.8737], ["O", 0.1209, 0.1315, 0.9777], ["O", 0.049, 0.6783, 0.7058], ["O", 0.7947, 0.0109, 0.7807], ["Ga", 0.5401, 0.9272, 0.8399], ["Ga", 0.5386, 0.56, 0.6254], ["O", 0.6652, 0.5671, 0.8123], ["Ga", 0.4644, 0.9829, 0.76], ["O", 0.9739, 0.4898, 0.9091], ["Ga", 0.741, 0.4086, 0.6498], ["Ga", 0.3993, 0.2042, 0.6333], ["O", 0.6679, 0.541, 0.6574], ["Ba", 0.9964, 0.0873, 0.7655], ["O", 0.0089, 0.0938, 0.9147], ["O", 0.8328, 0.4361, 0.8435], ["Ga", 0.2821, 0.1867, 0.7707], ["O", 0.0788, 0.4983, 0.6532], ["Ga", 0.2004, 0.6772, 0.8742], ["Ga", 0.2836, 0.2598, 0.5232], ["O", 0.9284, 0.7986, 0.5496], ["O", 0.3936, 0.1978, 0.8736], ["O", 0.1623, 0.7489, 0.5632], ["O", 0.3686, 0.8241, 0.6149], ["O", 0.1602, 0.8791, 0.7511], ["O", 0.6787, 0.8673, 0.844], ["Ga", 0.7485, 0.0816, 0.8237], ["Ga", 0.9595, 0.0804, 0.6121], ["Ga", 0.3918, 0.4406, 0.7479], ["Ga", 0.9498, 0.6078, 0.7374], ["O", 0.6025, 0.7085, 0.7222], ["Ga", 0.5376, 0.4859, 0.8201], ["O", 0.1015, 0.1481, 0.6304], ["Ga", 0.0407, 0.8162, 0.7301], ["O", 0.3049, 0.5772, 0.5776], ["Ga", 0.7832, 0.4729, 0.5668], ["Ba", 0.7854, 0.7357, 0.6028], ["O", 0.3292, 0.0807, 0.6164], ["Ba", 0.5606, 0.1033, 0.9102], ["Ga", 0.4066, 0.8144, 0.911], ["O", 0.0953, 0.7164, 0.9115], ["O", 0.1373, 0.6604, 0.8265], ["Ga", 0.0931, 0.2138, 0.9322], ["O", 0.6759, 0.6664, 0.9808], ["O", 0.9977, 0.5792, 0.4923], ["O", 0.5219, 0.905, 0.6612], ["O", 0.4969, 0.4499, 0.591], ["O", 0.8825, 0.9474, 0.6252], ["O", 0.9072, 0.6934, 0.9508], ["Ga", 0.71, 0.6455, 0.6943], ["O", 0.2877, 0.3154, 0.6324], ["O", 0.9527, 0.7458, 0.767], ["Ga", 0.5535, 0.202, 0.495], ["O", 0.5751, 0.481, 0.9482], ["O", 0.7668, 0.0413, 0.6936], ["Ga", 0.0793, 0.6465, 0.6543], ["O", 0.4974, 0.7012, 0.93], ["O", 0.1955, 0.1217, 0.7334], ["O", 0.2826, 0.7224, 0.4878], ["O", 0.0126, 0.3131, 0.9605], ["O", 0.0578, 0.8047, 0.4844], ["O", 0.6021, 0.9432, 0.7398], ["O", 0.9235, 0.2372, 0.7254], ["O", 0.2237, 0.6777, 0.6463], ["Ga", 0.3274, 0.616, 0.6806], ["O", 0.1925, 0.1721, 0.8139], ["O", 0.8824, 0.2705, 0.896], ["O", 0.7692, 0.0972, 0.9498], ["O", 0.9958, 0.7408, 0.6278], ["O", 0.6716, 0.2446, 0.464], ["O", 0.7043, 0.3763, 0.6002], ["O", 0.5801, 0.3383, 0.8111], ["Ba", 0.7631, 0.3852, 0.7651], ["O", 0.9657, 0.9289, 0.7099], ["O", 0.3741, 0.7442, 0.7003], ["O", 0.4233, 0.5267, 0.7896], ["O", 0.189, 0.1675, 0.5531], ["O", 0.1904, 0.3129, 0.4869], ["O", 0.3215, 0.7575, 0.8735], ["O", 0.1141, 0.5834, 0.9804], ["Ga", 0.8545, 0.9248, 0.6758], ["O", 0.8123, 0.5746, 0.7226], ["O", 0.3737, 0.9523, 0.7218], ["O", 0.736, 0.8554, 0.9321], ["O", 0.034, 0.0712, 0.4915], ["Ga", 0.5743, 0.3283, 0.5771], ["O", 0.4329, 0.801, 0.5454], ["O", 0.6556, 0.2932, 0.8903], ["O", 0.2139, 0.9544, 0.5235], ["O", 0.2918, 0.3284, 0.7571], ["O", 0.4825, 0.1854, 0.6759], ["O", 0.7513, 0.8016, 0.68], ["Ga", 0.097, 0.0428, 0.5396], ["O", 0.5386, 0.2545, 0.9571], ["O", 0.6174, 0.9165, 0.5796], ["Ga", 0.6417, 0.3485, 0.938], ["Ba", 0.1571, 0.3463, 0.6987], ["O", 0.5738, 0.6981, 0.615], ["O", 0.6999, 0.5911, 0.5525], ["O", 0.7037, 0.2958, 0.6838], ["O", 0.5067, 0.2068, 0.5952], ["O", 0.7146, 0.6207, 0.8979], ["O", 0.8252, 0.3858, 0.5288], ["Ba", 0.7822, 0.9782, 0.5245], ["O", 0.1989, 0.5339, 0.8952], ["O", 0.1971, 0.9425, 0.9413], ["Ba", 0.0558, 0.4174, 0.8445], ["O", 0.0507, 0.3468, 0.5875], ["Ba", 0.4048, 0.019, 0.5484], ["O", 0.1003, 0.9581, 0.5927], ["Ba", 0.6484, 0.07, 0.6311], ["Ga", 0.5439, 0.2018, 0.7969], ["Ga", 0.777, 0.8939, 0.8821], ["O", 0.481, 0.9247, 0.8867], ["Ba", 0.3691, 0.3915, 0.9095], ["O", 0.4119, 0.8715, 0.4593], ["Ba", 0.9915, 0.2701, 0.5143], ["O", 0.6615, 0.4944, 0.4738], ["O", 0.8528, 0.9148, 0.4598], ["Ga", 0.2585, 0.186, 0.8591], ["O", 0.8025, 0.2202, 0.8182], ["O", 0.3772, 0.4322, 0.4636], ["Ga", 0.0684, 0.0023, 0.9528], ["O", 0.8858, 0.3815, 0.6601], ["O", 0.4033, 0.1952, 0.5027], ["O", 0.8712, 0.6733, 0.8367], ["O", 0.4223, 0.1253, 0.7777], ["O", 0.8553, 0.1675, 0.6343], ["O", 0.4061, 0.865, 0.9632]]}, "structure_after_r2scan": {"lattice_angstrom": [[12.219, 0.0, 0.0], [0.0, 12.219, 0.0], [0.0, 0.0, 35.09]], "sites_fractional": [["In", 0.0122, 0.9414, 0.4517], ["In", 0.2768, 0.3042, 0.4372], ["In", 0.9525, 0.4892, 0.4412], ["In", 0.2845, 0.7725, 0.4278], ["In", 0.5024, 0.9944, 0.4399], ["In", 0.7617, 0.2585, 0.4157], ["In", 0.505, 0.5042, 0.4434], ["In", 0.7685, 0.7767, 0.4312], ["As", 0.1144, 0.3896, 0.3958], ["As", 0.3782, 0.1373, 0.3989], ["As", 0.1319, 0.8826, 0.3933], ["As", 0.388, 0.6207, 0.3912], ["As", 0.6157, 0.3893, 0.3876], ["As", 0.8963, 0.1101, 0.3943], ["As", 0.6243, 0.8842, 0.391], ["As", 0.8732, 0.6291, 0.3912], ["In", 0.0016, 0.2501, 0.3503], ["In", 0.2581, 0.0131, 0.35], ["In", 0.0056, 0.7524, 0.3488], ["In", 0.2475, 0.5016, 0.3497], ["In", 0.4996, 0.2497, 0.3483], ["In", 0.759, 0.0089, 0.3489], ["In", 0.5034, 0.7522, 0.348], ["In", 0.7505, 0.5036, 0.3466], ["As", 0.125, 0.125, 0.3047], ["As", 0.375, 0.375, 0.3047], ["As", 0.125, 0.625, 0.3047], ["As", 0.375, 0.875, 0.3047], ["As", 0.625, 0.125, 0.3047], ["As", 0.875, 0.375, 0.3047], ["As", 0.625, 0.625, 0.3047], ["As", 0.875, 0.875, 0.3047], ["In", 0.0, 0.0, 0.2612], ["In", 0.25, 0.25, 0.2612], ["In", 0.0, 0.5, 0.2612], ["In", 0.25, 0.75, 0.2612], ["In", 0.5, 0.0, 0.2612], ["In", 0.75, 0.25, 0.2612], ["In", 0.5, 0.5, 0.2612], ["In", 0.75, 0.75, 0.2612], ["As", 0.125, 0.375, 0.2176], ["As", 0.375, 0.125, 0.2176], ["As", 0.125, 0.875, 0.2176], ["As", 0.375, 0.625, 0.2176], ["As", 0.625, 0.375, 0.2176], ["As", 0.875, 0.125, 0.2176], ["As", 0.625, 0.875, 0.2176], ["As", 0.875, 0.625, 0.2176], ["In", 0.0, 0.25, 0.1741], ["In", 0.25, 0.0, 0.1741], ["In", 0.0, 0.75, 0.1741], ["In", 0.25, 0.5, 0.1741], ["In", 0.5, 0.25, 0.1741], ["In", 0.75, 0.0, 0.1741], ["In", 0.5, 0.75, 0.1741], ["In", 0.75, 0.5, 0.1741], ["As", 0.125, 0.125, 0.1306], ["As", 0.375, 0.375, 0.1306], ["As", 0.125, 0.625, 0.1306], ["As", 0.375, 0.875, 0.1306], ["As", 0.625, 0.125, 0.1306], ["As", 0.875, 0.375, 0.1306], ["As", 0.625, 0.625, 0.1306], ["As", 0.875, 0.875, 0.1306], ["In", 0.0011, 0.9972, 0.0855], ["In", 0.256, 0.2398, 0.0883], ["In", 0.9914, 0.5056, 0.0897], ["In", 0.25, 0.7518, 0.0862], ["In", 0.505, 0.0011, 0.0832], ["In", 0.751, 0.2463, 0.0858], ["In", 0.4927, 0.5092, 0.0879], ["In", 0.7462, 0.7538, 0.0845], ["As", 0.1246, 0.3764, 0.0532], ["As", 0.3634, 0.1108, 0.0386], ["As", 0.1216, 0.8631, 0.0392], ["As", 0.3804, 0.6374, 0.0399], ["As", 0.6053, 0.3715, 0.0466], ["As", 0.8662, 0.1096, 0.0406], ["As", 0.6336, 0.881, 0.035], ["As", 0.8534, 0.6041, 0.0443], ["In", 0.0155, 0.2376, 0.0138], ["In", 0.2712, 0.9565, 0.9915], ["In", 0.9958, 0.7113, 0.0041], ["In", 0.2358, 0.5045, 0.0091], ["In", 0.4417, 0.2902, 0.0059], ["In", 0.782, 0.9655, 0.983], ["In", 0.5063, 0.7537, 0.9893], ["In", 0.6899, 0.5103, 0.9991], ["O", 0.4503, 0.8806, 0.7993], ["Ga", 0.9784, 0.6657, 0.8108], ["Ga", 0.8488, 0.1283, 0.9109], ["O", 0.5337, 0.6572, 0.4812], ["Ga", 0.4985, 0.805, 0.5922], ["O", 0.5013, 0.3872, 0.7295], ["O", 0.9063, 0.8676, 0.8791], ["O", 0.3899, 0.5183, 0.6485], ["O", 0.7827, 0.7026, 0.4869], ["Ga", 0.2658, 0.6991, 0.5972], ["Ga", 0.5518, 0.5864, 0.9096], ["O", 0.3207, 0.385, 0.9808], ["Ga", 0.159, 0.2514, 0.5975], ["Ba", 0.3101, 0.7194, 0.7761], ["Ga", 0.7585, 0.3115, 0.8597], ["Ga", 0.9348, 0.7035, 0.5034], ["Ga", 0.2125, 0.9734, 0.7199], ["O", 0.9457, 0.0854, 0.5624], ["Ga", 0.0705, 0.5741, 0.9299], ["O", 0.2701, 0.516, 0.7199], ["Ba", 0.209, 0.5151, 0.5123], ["O", 0.4838, 0.5146, 0.8712], ["Ga", 0.0313, 0.8053, 0.5847], ["Ga", 0.3582, 0.8553, 0.6689], ["O", 0.1578, 0.2676, 0.8911], ["Ga", 0.1813, 0.0145, 0.6276], ["Ga", 0.5861, 0.84, 0.6984], ["Ga", 0.7535, 0.5739, 0.8506], ["O", 0.5657, 0.0419, 0.4927], ["Ga", 0.667, 0.6116, 0.5031], ["Ga", 0.6913, 0.0551, 0.7415], ["Ga", 0.9601, 0.8058, 0.9207], ["O", 0.5768, 0.0803, 0.8274], ["O", 0.762, 0.395, 0.9598], ["O", 0.9749, 0.531, 0.7806], ["Ga", 0.1753, 0.8027, 0.5132], ["Ga", 0.7187, 0.3569, 0.4922], ["O", 0.6095, 0.1817, 0.7514], ["Ga", 0.7457, 0.7096, 0.9402], ["Ga", 0.9639, 0.425, 0.6236], ["Ga", 0.3309, 0.4372, 0.6025], ["O", 0.8678, 0.5223, 0.6023], ["Ba", 0.7106, 0.7686, 0.7842], ["O", 0.6014, 0.2934, 0.53], ["O", 0.8509, 0.3564, 0.4554], ["Ga", 0.8893, 0.3842, 0.9333], ["Ga", 0.428, 0.754, 0.4962], ["Ga", 0.5472, 0.2625, 0.7081], ["Ga", 0.8373, 0.2263, 0.6827], ["O", 0.2141, 0.9273, 0.669], ["O", 0.9502, 0.9091, 0.9637], ["O", 0.2653, 0.3491, 0.5629], ["O", 0.7685, 0.0514, 0.8741], ["O", 0.1119, 0.1377, 0.9761], ["O", 0.0287, 0.6767, 0.7053], ["O", 0.7767, 0.0113, 0.7821], ["Ga", 0.5233, 0.9293, 0.8408], ["Ga", 0.5237, 0.5511, 0.6267], ["O", 0.6458, 0.5679, 0.813], ["Ga", 0.45, 0.9807, 0.7604], ["O", 0.9573, 0.4962, 0.9097], ["Ga", 0.7273, 0.4037, 0.652], ["Ga", 0.385, 0.1939, 0.634], ["O", 0.6526, 0.5356, 0.6593], ["Ba", 0.9819, 0.0814, 0.7681], ["O", 0.9965, 0.097, 0.914], ["O", 0.8169, 0.4397, 0.844], ["Ga", 0.2643, 0.1799, 0.7707], ["O", 0.0627, 0.4913, 0.6554], ["Ga", 0.1841, 0.6816, 0.8749], ["Ga", 0.2721, 0.2485, 0.5239], ["O", 0.9202, 0.7882, 0.5482], ["O", 0.3808, 0.2017, 0.8702], ["O", 0.1539, 0.7365, 0.5614], ["O", 0.3545, 0.8123, 0.6151], ["O", 0.1453, 0.8725, 0.7511], ["O", 0.6614, 0.8683, 0.8457], ["Ga", 0.7304, 0.085, 0.8245], ["Ga", 0.9418, 0.0803, 0.6143], ["Ga", 0.3706, 0.4356, 0.749], ["Ga", 0.9329, 0.6065, 0.7384], ["O", 0.5857, 0.707, 0.7228], ["Ga", 0.5182, 0.4861, 0.821], ["O", 0.0881, 0.1364, 0.6311], ["Ga", 0.0239, 0.8136, 0.7302], ["O", 0.2917, 0.565, 0.5776], ["Ga", 0.7713, 0.4653, 0.5686], ["Ba", 0.7724, 0.7325, 0.6029], ["O", 0.315, 0.0716, 0.616], ["Ba", 0.5475, 0.1043, 0.9113], ["Ga", 0.3913, 0.8185, 0.912], ["O", 0.081, 0.7216, 0.9126], ["O", 0.1186, 0.6658, 0.8275], ["Ga", 0.0786, 0.2186, 0.931], ["O", 0.6637, 0.6699, 0.9812], ["O", 0.9908, 0.5651, 0.493], ["O", 0.5042, 0.8989, 0.6615], ["O", 0.4834, 0.4416, 0.5915], ["O", 0.8681, 0.9467, 0.6271], ["O", 0.8936, 0.6989, 0.9515], ["Ga", 0.6927, 0.6426, 0.6953], ["O", 0.2738, 0.3049, 0.6332], ["O", 0.9345, 0.7463, 0.7669], ["Ga", 0.5444, 0.1917, 0.4966], ["O", 0.5623, 0.485, 0.9489], ["O", 0.7538, 0.0457, 0.695], ["Ga", 0.0632, 0.6396, 0.6547], ["O", 0.4841, 0.7057, 0.9303], ["O", 0.1793, 0.1147, 0.7331], ["O", 0.2759, 0.7137, 0.4866], ["O", 0.0016, 0.319, 0.96], ["O", 0.05, 0.789, 0.4829], ["O", 0.5872, 0.9433, 0.7394], ["O", 0.9061, 0.2302, 0.7278], ["O", 0.2079, 0.6674, 0.6457], ["Ga", 0.3097, 0.6059, 0.6809], ["O", 0.1755, 0.1637, 0.8138], ["O", 0.8714, 0.2737, 0.8959], ["O", 0.7578, 0.1015, 0.95], ["O", 0.9835, 0.7326, 0.6262], ["O", 0.6599, 0.2378, 0.4645], ["O", 0.6901, 0.3716, 0.6023], ["O", 0.5602, 0.3392, 0.8115], ["Ba", 0.7424, 0.384, 0.7656], ["O", 0.9512, 0.929, 0.7108], ["O", 0.3565, 0.7347, 0.7002], ["O", 0.4026, 0.5232, 0.7904], ["O", 0.175, 0.1568, 0.5532], ["O", 0.1813, 0.3009, 0.4868], ["O", 0.3063, 0.7598, 0.8749], ["O", 0.1038, 0.5875, 0.9807], ["Ga", 0.8381, 0.9258, 0.6775], ["O", 0.7954, 0.5736, 0.7236], ["O", 0.3576, 0.9424, 0.7234], ["O", 0.7238, 0.8594, 0.9327], ["O", 0.0033, 0.0495, 0.4954], ["Ga", 0.5625, 0.3202, 0.5788], ["O", 0.4226, 0.7907, 0.5453], ["O", 0.6424, 0.2947, 0.8905], ["O", 0.1999, 0.9466, 0.5199], ["O", 0.2711, 0.3227, 0.7584], ["O", 0.4682, 0.1767, 0.6768], ["O", 0.7356, 0.8021, 0.6811], ["Ga", 0.0841, 0.0309, 0.5411], ["O", 0.5214, 0.2592, 0.9559], ["O", 0.6023, 0.9074, 0.5816], ["Ga", 0.6269, 0.352, 0.9378], ["Ba", 0.1385, 0.3365, 0.6991], ["O", 0.5608, 0.6884, 0.6157], ["O", 0.6931, 0.5854, 0.5528], ["O", 0.6862, 0.2927, 0.6862], ["O", 0.4927, 0.199, 0.5962], ["O", 0.6991, 0.6237, 0.8983], ["O", 0.8144, 0.375, 0.5313], ["Ba", 0.7919, 0.9717, 0.5217], ["O", 0.1821, 0.5373, 0.8952], ["O", 0.1895, 0.9488, 0.9406], ["Ba", 0.0412, 0.4239, 0.8456], ["O", 0.0367, 0.3359, 0.5903], ["Ba", 0.3929, 0.0074, 0.5481], ["O", 0.0942, 0.9437, 0.5909], ["Ba", 0.6335, 0.0619, 0.6306], ["Ga", 0.5225, 0.2017, 0.7989], ["Ga", 0.7624, 0.897, 0.8824], ["O", 0.4605, 0.9305, 0.8869], ["Ba", 0.3519, 0.3916, 0.9093], ["O", 0.4067, 0.8634, 0.459], ["Ba", 0.9821, 0.2629, 0.5165], ["O", 0.6523, 0.4835, 0.4759], ["O", 0.8489, 0.9034, 0.4561], ["Ga", 0.2443, 0.1849, 0.858], ["O", 0.7841, 0.2232, 0.8185], ["O", 0.3688, 0.4258, 0.4633], ["Ga", 0.0599, 0.007, 0.9519], ["O", 0.8709, 0.3747, 0.663], ["O", 0.3931, 0.1871, 0.5029], ["O", 0.8511, 0.6772, 0.8362], ["O", 0.4048, 0.1213, 0.778], ["O", 0.8376, 0.1677, 0.6356], ["O", 0.3951, 0.8696, 0.9639]]}, "definitions": "The barrier for holes is the channel's valence edge less the insulator's, and that for electrons is the insulator's conduction edge less the channel's. By our own rule, the glass's valence edge passes over one filled level for every 20 anions, which in oxides usually puts it 0.2 to 0.7 eV under the highest, and with nitrogen can put it further. Its conduction edge passes over up to as many empty levels that are spread over fewer than ten atoms.", "run_times": ["r²SCAN and HSE06 on the channel's crystal in our DFT code (8 atoms): 52 s on 16 vCPUs (AMD EPYC).", "melt, quench and vibrations of the glass with PET-MAD, 6 runs (120 atoms): 3,152 to 3,788 s each on 4 vCPUs (AMD EPYC).", "r²SCAN relaxation of the glass in our DFT code, 6 runs (120 atoms): 149 to 359 s each on 16 vCPUs (AMD EPYC, Intel Xeon).", "levels of the glass in our DFT code, once with HSE06 and twice with dielectric-dependent PBE0, 6 runs (120 atoms): 638 to 906 s each on 16 vCPUs (AMD EPYC, Intel Xeon).", "melt and quench of the insulator on the channel with PET-MAD, 10 runs (268 atoms): 581 to 1,419 s each on 16 vCPUs (AMD EPYC, Intel Xeon).", "r²SCAN relaxation of the stack in our DFT code, 10 runs (268 atoms): 473 to 859 s each on 16 vCPUs (Intel Xeon)."]}